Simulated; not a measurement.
{"formula": "TaNbB4", "space_group": "Immm", "property": "plasma frequency and Fermi velocity", "method": {"name": "r²SCAN", "program": "The DFT code and BoltzTraP2 26.3.1", "known_error": "In our tests on 28 metals, its plasma frequencies missed the measured ones by 13% in the median and were mostly too high, most of all in the magnets Fe and FeSn, at 1.7 and 2.6 times the measured."}, "notes": ["BoltzTraP2 interpolated the bands from 578 irreducible k-points. The sums over the Fermi surface are at 300 K, without spin–orbit coupling. The plasma frequency is Drude's, unscreened. All electrons are taken to have one mean free path λ, which isn't calculated. Correlations that make electrons heavier are left out."], "structure": {"cell": {"a": 3.097, "b": 5.363, "c": 6.627}, "sites": [["Ta", "2a", 0, 0, 0], ["Nb", "2c", 0.5, 0.5, 0], ["B", "8l", 0, 0.3333, 0.2503]], "relaxed_in": "r²SCAN", "starting_structure": "a calculated one from the Alexandria database"}, "values": {"plasma_frequency_eV": 8.13, "rms_fermi_velocity_1e5_m_per_s": 8.47, "resistivity_times_mean_free_path_1e-16_ohm_m2": 6.77, "lowest_plasma_frequency_eV": 7.6, "highest_plasma_frequency_eV": 8.58, "resistivity_times_mean_free_path_along_best_axis_1e-16_ohm_m2": 6.09, "resistivity_times_mean_free_path_along_worst_axis_1e-16_ohm_m2": 7.46}, "ground_state": {"method": "r²SCAN", "program": "dft", "energy_above_hull_meV_per_atom": 32, "magnetic_order": "none"}, "notes_on_the_results": {"notes": ["The plasma frequency is 8.58 eV along c, 8.19 along b and 7.60 along a, with a root mean square of 8.13. On their own k-mesh, these sums have 0.32 states per eV and atom at the Fermi level.", "The resistivity times λ is 6.09 × 10⁻¹⁶ Ω m² along c, 6.89 along b and 7.46 along a, with a harmonic mean of 6.77."]}, "run_times": {"this_property": ["r²SCAN single point with band energies, 2 runs (6 atoms, 864 k-points): 16 s (bands at 244 k-points) and 16 s (bands at 320 k-points) on 4 vCPUs (AMD EPYC).", "r²SCAN single point with band energies (6 atoms, 864 k-points, bands at 578 k-points): 7 s on 16 vCPUs (AMD EPYC).", "BoltzTraP2, band interpolation and Boltzmann transport, 2 runs (6 atoms, 5 bands): 9 s (578 irreducible k-points) and 10 s (244 irreducible k-points) on 4 vCPUs (Intel Xeon).", "Together these used 5.3 vCPU-minutes."]}}